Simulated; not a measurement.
{"formula": "CrMnB3", "space_group": "Cmcm", "property": "magnetocrystalline anisotropy and orbital moments", "method": {"name": "r²SCAN with spin–orbit coupling, in the projected form, by second variation, summed by tetrahedra", "program": "dft", "known_error": "On 20 ferromagnetic metals in our tests, given their measured structures and orders, it had the measured easy direction for 16 and the anisotropy constant within a factor of two for 10, but another order can reverse its sign. r²SCAN has no unique form for spins that can tilt. On 60 random magnets with small cells, in the DFT code but with smearing, older PAW data and coarser k-meshes, the spin–orbit part in its multicollinear form, which we trust less, differed from the projected form's by a median of 21%, and had the other sign for 6. In the projected form, second variation came within 10% of self-consistent runs for 56 of the 58 of those that had both."}, "notes": ["The anisotropy is for 0 K, and includes the dipolar energy. We haven't tested the orbital moments against measurements.", "An element's sites are numbered as they come in the structure.", "The remaining notes are on the crystal's structure and ground state.", "r²SCAN can give a metal moments that are too large, or that the real one lacks, and can choose the wrong order."], "caution": "The crystal's structure or ground state is in some doubt; see the notes after the results.", "values": {"anisotropy_constant_MJ_per_m3": 0.59, "anisotropy_energy_meV_per_magnetic_atom": 0.073, "easy_axis": "c", "hard_axis": "b", "direction_is_clear_of_the_k_point_error": true, "orbital_moments_μB": {"spins along c": {"Cr": -0.011, "Mn": 0.013}, "spins along a": {"Cr": -0.01, "Mn": 0.015}}}, "structure": {"cell": {"a": 3.05, "b": 17.763, "c": 2.958}, "sites": [["Cr", "4c", 0, 0.0718, 0.25], ["Mn", "4c", 0, 0.7957, 0.25], ["B", "4c", 0, 0.3805, 0.25], ["B", "4c", 0, 0.4759, 0.25], ["B", "4c", 0, 0.6725, 0.25]], "relaxed_in": "r²SCAN", "starting_structure": "a calculated one from the Open Quantum Materials Database"}, "ground_state": {"method": "r²SCAN", "program": "dft", "energy_above_hull_meV_per_atom": 0, "magnetic_order": "antiferromagnetic", "kind_of_order_is_decided_in_this_method": false}, "notes_on_the_results": {"notes": ["In the calculated order, spins are parallel out to 2.67 Å, and opposed in all of the Cr–Mn pairs at 2.78 Å and in half of the Cr–Cr pairs at 2.95 Å. The real crystal's pattern can be another.", "Spin–orbit coupling is added to the collinear state by second variation. In r²SCAN the spin moments within atomic spheres are Cr ±1.59, Mn ±2.34, B3 ±0.05 μB. The magnetic atoms are taken to be those of Cr and Mn.", "The easiest direction is c. Spins along a cost 0.073 meV per magnetic atom more, and along b, the hardest, 0.083. The barrier between the first two is K = 0.59 MJ/m³, to within about 0.01 from the k-points and how they are summed.", "In meV per magnetic atom, the energy along a less that along c is made of +0.080 from spin–orbit coupling in second variation with smearing, −0.001 from removing the smearing and −0.006 from the dipolar fields between the atoms (without a sample's shape). Half the change in each element's spin–orbit energy is Cr +0.019, Mn +0.061, B +0.000. That splits what two elements cause together equally between them, and would add up to the first part if second order were exact.", "Orbital moments are means over a site's atoms, projected on orthogonalised (Löwdin) atomic orbitals, in second variation, and positive where parallel to the atom's spin.", "The dipolar part is summed over the spin density of the run without spin–orbit coupling. It leaves out each atom's field on itself, taking an atom to be all the points that lie nearest to it. With touching spheres as the atoms, it would be −0.004 meV per magnetic atom, in place of −0.006.", "In its projected form, r²SCAN sees the spin density only along the direction that is being tested, so a tilt of the spins away from that direction has no exchange field.", "The finest k-mesh has 2,240 points. The directions' energies are summed on it by tetrahedra, which have no smearing but converge more slowly with the k-mesh. The density, the spin and orbital moments and the elements' shares have a Gaussian smearing of 0.1 eV. The PAW data and the cutoff, of 528 eV, are the defaults of the DFT code.", "The remaining notes are on the crystal's structure and ground state.", "The magnetic order is undecided, since the lowest states are too close to rank with confidence."]}, "run_times": {"this_property": ["r²SCAN single point (20 atoms, 280 k-points, spin-polarised): 19 s on 8 vCPUs (Intel Xeon).", "NumPy and SciPy, dipolar sum over the spin density: 6 s on 8 vCPUs (Intel Xeon).", "r²SCAN single point with force-theorem magnetic anisotropy, continued from the converged state (20 atoms, 280 k-points, 2,240-point k-mesh for the non-self-consistent bands, spin-polarised): 4.6 min on 8 vCPUs (Intel Xeon).", "Together these used 40 vCPU-minutes."]}}